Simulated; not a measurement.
{"formula": "Cs2HgCl4", "space_group": "Pnma", "property": "the elastic constants, and the bulk, shear and Young's moduli", "method": {"name": "small strains, starting from the crystal as relaxed in optB86b-vdW", "program": "VASP 6.6.1", "run_in": "optB86b-vdW", "as_run": ["VASP strained the relaxed crystal, in optB86b-vdW."], "by_quantity": ["bulk modulus: optB86b-vdW, Hill's mean"], "in_general": "The cell is strained slightly along each independent direction, its atoms are relaxed, and the elastic constants are read from the stresses, in the ground state's own method and magnetic order. The moduli are Hill's means for a dense polycrystal at 0 K. They say how a perfect crystal gives at first, and nothing of when it yields or breaks. Our DFT code, VASP or ABINIT gives the forces and stresses, and our own scripts fit the constants to them. Outside our DFT code they also relax the atoms, and they correct VASP's stress for its cutoff."}, "notes": ["VASP strained the relaxed crystal, in optB86b-vdW."], "caution": "Some of these results are doubtful; see the notes after them.", "values": {"bulk_modulus_in_GPa": 13, "shear_modulus_in_GPa": 4, "Young's_modulus_in_GPa": 10}, "structure": {"cell": {"a": 9.894, "b": 7.459, "c": 13.152}, "sites": [["Cs", "4c", 0.0201, 0.25, 0.1702], ["Cs", "4c", 0.3848, 0.25, 0.9146], ["Hg", "4c", 0.2871, 0.25, 0.5785], ["Cl", "4c", 0.0356, 0.25, 0.9012], ["Cl", "4c", 0.1791, 0.25, 0.403], ["Cl", "8d", 0.1709, 0.5185, 0.6543]], "relaxed_in": "optB86b-vdW", "starting_structure": "a calculated one from the Materials Project"}, "notes_on_the_results": {"notes": ["Elastic constants in GPa (atoms relaxed under strains of about 1%, x along a and y in the plane of a and b): C₁₁ = 34.8, C₁₂ = 8.8, C₁₃ = 7.6, C₂₂ = 21.5, C₂₃ = 8.7, C₃₃ = 15.7, C₄₄ = 1.3, C₅₅ = 4.7, C₆₆ = 2.1.", "A polycrystal, by Hill's mean: bulk modulus 13.0 GPa, shear modulus 3.8 GPa, Young's modulus 10.3 GPa, Poisson's ratio 0.37. The crystal is so anisotropic that the mean is only a rough guide, since Reuss's and Voigt's bounds put the shear modulus between 2.8 and 4.7 GPa."]}, "run_times": {"this_calculation": ["The learned potential PET-OMat, finite-difference Hessian to precondition DFT's relaxation, 7 runs (28 atoms): 12 to 18 s each on 4 vCPUs (AMD EPYC), summing to 1.8 min.", "VASP, optB86b-vdW relaxation in a fixed cell for the elastic constants, 7 runs (28 atoms, 24 k-points): from 5.6 min (2 steps) to 30 min (5 steps) on 32 vCPUs, summing to 2.2 h.", "Together these used 72 vCPU-hours."]}}